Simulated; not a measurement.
{"material": "amorphous SiO₂/largely crystalline HfO₂ with an oxide layer of 75% Dy and 25% La", "family": "dipole layers between amorphous silica and largely crystalline hafnia", "design": {"dopant": "La", "codopant": "Dy", "share": 75}, "added_cations_1e14_per_cm2": {"Dy": 5.44, "La": 1.81}, "method": "Learned potentials made this structure. NEP89 quenched the two films, and PET-MAD relaxed them, and then, with every mass set to 25 u, melted the middle of the stack at 5000 K, held it at 3200 K for 4.5 ps, cooled it to 1400 K in 9 ps and then to 100 K, and relaxed it. r²SCAN in our DFT code at 500 eV (PAW, Γ point, dipole correction) then relaxed it for up to 12 steps, towards 0.12 eV/Å. Atoms tagged 0 stayed where the potentials put them, and those tagged 2 moved as one body. The undoped stacks' and crystalline oxides' values were calculated beforehand in our DFT code, with the same PAW files. A threshold shift is the vacuum step of a blank, which is the same stack with a layer of HfO₂, less this stack's. The learned potential is poor for open 4f shells, so it melted Y in place of Dy, and only the DFT relaxation tells the two apart. There Dy is trivalent, with its 4f electrons held in the core, so their levels are left out of the gap.", "check_against_measurements": "This method missed its check: for six elements, differences between mean shifts were 0.32 V off, where 0.25 was allowed and predicting no change gives 0.44. That supports a large change's direction, and not its size. The other quantities are unchecked. Measured with Dy alone, in other stacks: about −0.25 V from a 1 nm cap, of which an unknown share reached the interface (Van Elshocht et al., Journal of Vacuum Science and Technology B 27, 209, 2009).", "limits": "There is no silicon channel, gate metal or fixed charge, and the layer was put at the interface by hand. The potentials have no explicit long-range electrostatics. PET-MAD's energies favour large dipoles more than r²SCAN's do, so it probably exaggerates differences between layers. The slab's free faces can set its gap. The melt's height is fixed by an assumed volume for each oxide, which the added thickness mostly repeats.", "note": "This is one small glass. Its step scatters from glass to glass by 0.6 to 1.2 V, depending on the layer, so only the mean of many is a prediction. A state's shares are as our DFT code divides it among the atoms, and another division would give other shares.", "caution": "Some of these results are doubtful; see the notes after them.", "zero_of_the_shifts": "The blank only adds HfO₂ to HfO₂, which should shift nothing, yet its vacuum step lies 0.26 ± 0.05 V from that of the stack with no layer, for an unknown cause. So the zero of these shifts is unsure by about that much, and those from the blank were mostly more negative than the measured ones.", "threshold_shift_of_all_cells_V": {"mean": -0.403, "standard_error": 0.076, "cells": 128, "mean_from_the_stack_with_no_layer": -0.138}, "r2SCAN": {"vacuum_step_hafnia_less_silica_eV": -1.107, "slab_gap_eV": 4.316, "highest_filled_state_shares": {"Si": 0.02, "O": 0.96, "Hf": 0.0, "Dy": 0.01, "La": 0.01}, "lowest_empty_state_shares": {"Si": 0.01, "O": 0.51, "Hf": 0.44, "Dy": 0.03, "La": 0.0}, "threshold_shift_V": -1.035, "largest_force_left_eV_per_angstrom": 0.085, "dopants": {"Dy": {"effective_coordination_number": 5.2, "oxygen_bond_angstrom": 2.27, "share_of_its_oxygens_on_Si": 0.43, "share_of_its_oxygens_on_Hf": 0.64}, "La": {"effective_coordination_number": 5.49, "oxygen_bond_angstrom": 2.415, "share_of_its_oxygens_on_Si": 0.7, "share_of_its_oxygens_on_Hf": 0.6}}, "Si_O_Si_bridges": 38, "oxygens_on_one_Si": 20, "O_O_bonds": 0}, "structure_from_the_learned_potentials": {"cell_angstrom": [10.5, 10.5, 29.0], "elements": "Si Si O O O Si O Si Si O O Si O O Si O O O O O O Si O O Si Si Si Si O O O Si O O O O Si O Si O O O O O Si O O O Si O O Si O Si O O Si O O O Si O Si O O O O O Si O Si O Hf O Hf O O O O O O O O O Hf Hf Hf Hf O O O O O O O Hf Hf Hf O O O O O Hf Hf O O O O Hf O Hf O O O Hf O Hf Hf O Hf O O Hf O O O O Hf Hf Hf O Hf O O O O O Hf O Hf O O O O O O Dy Dy Dy La O Dy Dy O Dy O O O O O O O La", "tags": "11010011101110000100101101000010011000100000001101111100010111110011101111111111112121212122211211222122222122221212212212121221212111212111122211111111111111111111", "positions_angstrom": [[9.567, 6.016, 11.374], [5.684, 7.493, 9.32], [6.332, 1.3, 5.028], [2.3, 4.289, 16.566], [5.314, 8.679, 8.236], [4.929, 1.329, 5.882], [3.786, 0.463, 12.243], [4.325, 5.119, 13.758], [0.121, 1.616, 14.422], [9.841, 3.925, 6.756], [3.24, 6.148, 13.031], [8.718, 2.142, 12.287], [1.55, 2.292, 14.887], [1.359, 10.039, 5.275], [8.41, 9.022, 7.222], [3.289, 8.158, 5.455], [5.456, 6.79, 6.252], [7.681, 3.157, 18.534], [3.045, 9.826, 7.468], [9.927, 9.384, 6.793], [4.473, 6.59, 9.851], [8.284, 3.799, 7.217], [5.529, 2.054, 11.303], [5.294, 4.404, 12.7], [10.483, 0.13, 5.92], [3.055, 7.591, 13.903], [7.74, 1.018, 5.803], [6.879, 6.454, 6.946], [4.402, 2.863, 5.962], [0.426, 1.409, 6.79], [9.176, 2.198, 10.701], [3.821, 6.833, 6.234], [3.861, 0.31, 5.192], [5.649, 2.014, 13.955], [3.428, 3.854, 14.3], [8.003, 7.577, 6.617], [0.567, 2.962, 7.182], [3.082, 6.84, 7.713], [9.575, 3.378, 9.643], [7.867, 2.301, 6.789], [8.279, 9.181, 8.814], [9.19, 0.723, 5.049], [6.716, 6.516, 8.565], [3.444, 5.372, 5.608], [4.472, 10.071, 8.241], [1.948, 3.514, 6.607], [7.556, 3.27, 12.556], [4.202, 0.318, 9.714], [2.856, 9.693, 5.838], [8.601, 5.885, 12.641], [10.047, 4.566, 10.668], [3.392, 5.785, 8.898], [6.522, 8.181, 10.534], [5.959, 2.899, 12.644], [8.104, 3.951, 8.809], [0.556, 2.949, 8.8], [3.469, 4.04, 6.558], [0.693, 2.69, 18.381], [7.447, 10.14, 6.584], [8.215, 0.761, 12.839], [5.976, 9.942, 17.806], [2.927, 2.648, 11.01], [1.964, 3.833, 15.046], [0.929, 4.832, 14.358], [3.98, 4.497, 8.063], [5.157, 0.792, 7.416], [2.18, 5.411, 9.817], [8.61, 9.166, 11.498], [3.996, 1.459, 10.943], [7.414, 4.981, 6.521], [8.179, 8.354, 10.218], [8.939, 6.921, 10.162], [9.599, 4.104, 18.572], [7.544, 8.738, 14.226], [7.787, 1.55, 19.845], [9.939, 2.668, 13.308], [3.343, 0.191, 15.57], [6.267, 0.554, 16.675], [4.921, 6.07, 14.867], [9.576, 8.245, 20.369], [5.395, 4.174, 16.797], [9.384, 0.568, 19.08], [2.417, 9.554, 23.963], [5.752, 7.994, 20.333], [2.415, 2.87, 22.438], [5.536, 6.297, 16.754], [5.914, 8.119, 22.443], [0.533, 7.043, 19.732], [4.165, 6.716, 21.957], [5.842, 2.44, 20.264], [9.416, 9.55, 23.968], [7.664, 9.238, 22.15], [2.414, 1.494, 23.91], [9.484, 2.731, 20.35], [3.944, 7.176, 17.811], [4.167, 0.205, 23.535], [4.242, 6.826, 19.783], [5.723, 3.892, 18.724], [2.415, 6.744, 23.913], [0.665, 9.237, 22.147], [0.668, 6.716, 21.956], [0.488, 6.524, 11.922], [0.665, 3.987, 22.145], [5.915, 2.871, 22.438], [7.666, 0.203, 23.536], [2.413, 4.302, 23.964], [7.664, 6.718, 21.957], [4.41, 10.088, 18.345], [4.164, 1.466, 21.954], [7.666, 5.454, 23.536], [0.668, 1.466, 21.952], [9.415, 2.87, 22.437], [4.092, 2.377, 18.217], [5.916, 4.299, 23.967], [9.725, 6.853, 15.104], [4.165, 5.454, 23.538], [7.666, 1.466, 21.953], [8.226, 8.045, 15.926], [0.666, 5.453, 23.535], [9.416, 6.741, 23.91], [0.735, 1.191, 19.749], [4.166, 3.988, 22.15], [6.199, 5.866, 18.741], [9.415, 8.12, 22.442], [2.463, 2.571, 20.27], [4.168, 9.24, 22.146], [9.415, 1.49, 23.906], [9.21, 5.923, 19.255], [2.416, 8.12, 22.44], [3.996, 1.062, 19.858], [0.666, 0.205, 23.534], [1.136, 0.096, 17.809], [2.741, 10.305, 13.732], [2.37, 0.052, 20.065], [5.915, 9.548, 23.972], [6.765, 10.402, 19.18], [9.416, 4.3, 23.965], [3.965, 4.809, 19.463], [9.834, 10.459, 17.104], [0.956, 7.776, 17.919], [2.434, 3.757, 18.568], [5.916, 1.488, 23.905], [7.666, 3.988, 22.148], [5.912, 6.739, 23.913], [6.256, 8.406, 17.199], [2.456, 7.654, 20.264], [4.246, 8.699, 13.785], [0.879, 6.197, 16.43], [1.781, 4.644, 11.639], [2.683, 9.066, 17.274], [10.021, 8.581, 13.266], [9.916, 9.284, 15.528], [8.88, 4.951, 14.619], [7.724, 7.628, 19.428], [1.903, 8.521, 13.18], [4.792, 1.898, 15.956], [9.761, 4.552, 16.674], [0.72, 0.325, 13.625], [9.697, 1.466, 15.717], [8.678, 8.844, 17.719], [1.094, 5.211, 18.888], [2.489, 7.456, 15.428], [7.408, 6.188, 16.03], [6.416, 9.851, 12.747]]}, "structure_after_r2SCAN": {"cell_angstrom": [10.5, 10.5, 29.0], "elements": "Si Si O O O Si O Si Si O O Si O O Si O O O O O O Si O O Si Si Si Si O O O Si O O O O Si O Si O O O O O Si O O O Si O O Si O Si O O Si O O O Si O Si O O O O O Si O Si O Hf O Hf O O O O O O O O O Hf Hf Hf Hf O O O O O O O Hf Hf Hf O O O O O Hf Hf O O O O Hf O Hf O O O Hf O Hf Hf O Hf O O Hf O O O O Hf Hf Hf O Hf O O O O O Hf O Hf O O O O O O Dy Dy Dy La O Dy Dy O Dy O O O O O O O La", "tags": "11010011101110000100101101000010011000100000001101111100010111110011101111111111112121212122211211222122222122221212212212121221212111212111122211111111111111111111", "positions_angstrom": [[9.591, 5.94, 11.282], [5.676, 7.487, 9.317], [6.332, 1.3, 5.028], [2.626, 3.986, 16.279], [5.314, 8.679, 8.236], [4.929, 1.329, 5.882], [3.98, 0.475, 12.213], [4.553, 4.979, 13.484], [0.344, 1.414, 14.216], [9.841, 3.925, 6.756], [3.448, 6.002, 12.785], [8.9, 1.992, 12.17], [1.831, 2.044, 14.586], [1.359, 10.039, 5.275], [8.41, 9.022, 7.222], [3.289, 8.158, 5.455], [5.456, 6.79, 6.252], [8.047, 2.85, 18.237], [3.045, 9.826, 7.468], [9.927, 9.384, 6.793], [4.465, 6.588, 9.847], [8.284, 3.799, 7.217], [5.682, 2.012, 11.116], [5.567, 4.339, 12.434], [10.483, 0.13, 5.92], [3.271, 7.449, 13.634], [7.74, 1.018, 5.803], [6.879, 6.454, 6.946], [4.402, 2.863, 5.962], [0.426, 1.409, 6.79], [9.264, 2.043, 10.57], [3.821, 6.833, 6.234], [3.861, 0.31, 5.192], [5.906, 1.927, 13.751], [3.702, 3.667, 13.973], [8.003, 7.577, 6.617], [0.567, 2.962, 7.182], [3.082, 6.84, 7.713], [9.574, 3.318, 9.603], [7.867, 2.301, 6.789], [8.279, 9.181, 8.814], [9.19, 0.723, 5.049], [6.716, 6.516, 8.565], [3.444, 5.372, 5.608], [4.472, 10.071, 8.241], [1.948, 3.514, 6.607], [7.788, 3.17, 12.405], [4.208, 0.279, 9.7], [2.856, 9.693, 5.838], [8.641, 5.839, 12.553], [10.038, 4.463, 10.658], [3.382, 5.78, 8.898], [6.555, 8.137, 10.525], [6.185, 2.824, 12.443], [8.104, 3.951, 8.809], [0.556, 2.949, 8.8], [3.469, 4.04, 6.558], [1.075, 2.358, 18.1], [7.447, 10.14, 6.584], [8.407, 0.649, 12.799], [6.286, 9.641, 17.484], [3.043, 2.622, 10.973], [2.274, 3.581, 14.752], [1.24, 4.589, 14.067], [3.98, 4.497, 8.063], [5.157, 0.792, 7.416], [2.165, 5.375, 9.784], [8.688, 9.066, 11.443], [4.122, 1.445, 10.89], [7.414, 4.981, 6.521], [8.203, 8.281, 10.17], [8.975, 6.854, 10.067], [9.983, 3.776, 18.279], [7.849, 8.537, 14.132], [8.158, 1.275, 19.577], [10.153, 2.517, 13.156], [3.569, -0.033, 15.384], [6.509, 0.194, 16.278], [5.145, 5.883, 14.635], [9.961, 7.894, 20.106], [5.701, 3.896, 16.53], [9.748, 0.239, 18.899], [2.813, 9.212, 23.686], [6.128, 7.686, 20.058], [2.811, 2.528, 22.16], [5.849, 6.004, 16.491], [6.31, 7.776, 22.166], [0.915, 6.697, 19.468], [4.561, 6.373, 21.68], [6.219, 2.17, 20.006], [9.812, 9.208, 23.69], [8.061, 8.895, 21.873], [2.81, 1.151, 23.633], [9.862, 2.446, 20.071], [4.261, 6.853, 17.536], [4.563, -0.138, 23.258], [4.618, 6.506, 19.508], [6.088, 3.593, 18.446], [2.812, 6.402, 23.635], [1.061, 8.895, 21.87], [1.064, 6.374, 21.679], [0.529, 6.423, 11.816], [1.061, 3.645, 21.867], [6.311, 2.528, 22.16], [8.062, -0.139, 23.259], [2.809, 3.96, 23.687], [8.06, 6.375, 21.68], [4.735, 9.752, 18.05], [4.56, 1.124, 21.676], [8.062, 5.111, 23.259], [1.064, 1.123, 21.674], [9.812, 2.527, 22.16], [4.477, 2.067, 17.949], [6.313, 3.956, 23.689], [10.048, 6.578, 14.896], [4.561, 5.112, 23.261], [8.063, 1.123, 21.676], [8.569, 7.747, 15.744], [1.062, 5.111, 23.258], [9.812, 6.398, 23.633], [1.135, 0.865, 19.492], [4.562, 3.646, 21.872], [6.542, 5.557, 18.486], [9.812, 7.777, 22.164], [2.848, 2.245, 19.986], [4.565, 8.898, 21.869], [9.812, 1.147, 23.629], [9.576, 5.586, 18.972], [2.813, 7.778, 22.163], [4.404, 0.733, 19.582], [1.062, -0.138, 23.256], [1.466, -0.233, 17.603], [2.905, 10.156, 13.566], [2.778, -0.261, 19.809], [6.311, 9.206, 23.694], [7.049, 10.235, 18.824], [9.812, 3.958, 23.687], [4.316, 4.491, 19.195], [10.161, 10.164, 16.915], [1.283, 7.467, 17.676], [2.801, 3.437, 18.288], [6.313, 1.146, 23.627], [8.062, 3.646, 21.87], [6.309, 6.397, 23.635], [6.588, 8.091, 16.946], [2.838, 7.327, 19.996], [4.467, 8.551, 13.555], [1.203, 5.913, 16.171], [1.815, 4.498, 11.593], [2.996, 8.761, 17.012], [10.24, 8.407, 13.068], [10.272, 8.99, 15.363], [9.119, 4.718, 14.401], [8.103, 7.263, 19.188], [2.139, 8.375, 12.898], [5.056, 1.637, 15.722], [10.11, 4.254, 16.394], [0.886, 0.131, 13.38], [9.999, 1.204, 15.551], [8.986, 8.559, 17.532], [1.455, 4.882, 18.595], [2.719, 7.277, 15.159], [7.718, 5.884, 15.77], [6.613, 9.719, 12.769]]}, "notes_on_the_results": {"known_limit": "Where our DFT code holds a lanthanide's 4f shell in the core, it uses pslibrary's PAW files with an added f projector. That projector was set by agreement with VASP, so a repeat in VASP isn't wholly independent. "}, "run_times": ["melt and quench of 2 cells with the learned potential PET-MAD, 64 runs (164 atoms): 2,496 to 7,906 s each on 4 vCPUs (AMD EPYC, Intel Xeon).", "r²SCAN relaxation in our DFT code, 128 runs (164 atoms): 144 to 1,318 s each on 16 vCPUs (AMD EPYC, Intel Xeon).", "HSE06 single point in our DFT code, 4 runs (164 atoms): 440 to 667 s each on 16 vCPUs (AMD EPYC)."]}